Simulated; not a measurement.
{"material": "amorphous SiO₂/largely crystalline HfO₂ with an oxide layer of Gd, at 3.6×10¹⁴ cations/cm²", "family": "thinner and thicker dipole layers between amorphous silica and largely crystalline hafnia", "design": {"dopant": "Gd", "codopant": null, "share": 50, "cations": 4}, "added_cations_1e14_per_cm2": {"Gd": 3.63}, "method": "Learned potentials made this structure. NEP89 quenched the two films, and PET-MAD relaxed them, and then, with every mass set to 25 u, melted the middle of the stack at 5000 K, held it at 3200 K for 4.5 ps, cooled it to 1400 K in 9 ps and then to 100 K, and relaxed it. r²SCAN in VASP at 420 eV (PAW, Γ point, dipole correction) then relaxed it for up to 12 steps, towards 0.12 eV/Å. Atoms tagged 0 stayed where the potentials put them, and those tagged 2 moved as one body. A threshold shift is the vacuum step of a blank, which is the same stack with a layer of HfO₂, less this stack's. The learned potential is poor for open 4f shells, so it melted Y in place of Gd, and only the DFT relaxation tells the two apart. There Gd is trivalent, with its 4f electrons held in the core, so their levels are left out of the gap. Our DFT code has no PAW file of Eu, Gd or Yb with 4f in the core, so VASP calculated these cells. The undoped ones are our DFT code's. The blank's layer has as many cations as this one. What HSE06 adds to the blank is taken from a blank with eight. No cell was tested for whether bonds still join the silica to the hafnia.", "check_against_measurements": "At this dose the method failed its check. With La, Al and Y, mean shifts from the blank were 0.165 V off, where predicting no shift gives 0.166, though the three came out in the measured order. From the stack with no layer, which wasn't the check's zero, they were 0.05 V off. The measured values were interpolated or scaled from other doses, and the other elements and quantities are unchecked at this one. Measured with Gd alone, in other stacks: about −0.35 V from a cap of unknown dose, though +0.11 V without the gate's silicon overlayer (Caraveo-Frescas et al., Applied Physics Letters, 2012).", "limits": "There is no silicon channel, gate metal or fixed charge, and the layer was put at the interface by hand. The potentials have no explicit long-range electrostatics. PET-MAD's energies favour large dipoles more than r²SCAN's do, so it probably exaggerates differences between layers. The slab's free faces can set its gap. The melt's height is fixed by an assumed volume for each oxide, which the added thickness mostly repeats.", "note": "This is one small glass. Its step scatters from glass to glass by 0.6 to 1.2 V, depending on the layer, so only the mean of many is a prediction. A state's shares are of its weight inside VASP's PAW spheres, and another division would give other shares.", "zero_of_the_shifts": "The blank only adds HfO₂ to HfO₂, which should shift nothing, yet its vacuum step lies 0.21 ± 0.05 V from that of the stack with no layer, for an unknown cause. So the zero of these shifts is unsure by about that much, and those from the blank were mostly more negative than the measured ones.", "threshold_shift_of_all_cells_V": {"mean": -0.266, "standard_error": 0.08, "cells": 127, "mean_from_the_stack_with_no_layer": -0.051}, "r2SCAN": {"vacuum_step_hafnia_less_silica_eV": -2.443, "slab_gap_eV": 3.148, "highest_filled_state_shares": {"O": 0.98, "Si": 0.02, "Hf": 0.0, "Gd": 0.0}, "lowest_empty_state_shares": {"O": 0.15, "Si": 0.0, "Hf": 0.85, "Gd": 0.0}, "threshold_shift_V": 0.741, "largest_force_left_eV_per_angstrom": 0.335, "dopants": {"Gd": {"effective_coordination_number": 4.52, "oxygen_bond_angstrom": 2.229, "share_of_its_oxygens_on_Si": 0.5, "share_of_its_oxygens_on_Hf": 0.61}}, "Si_O_Si_bridges": 43, "oxygens_on_one_Si": 9, "O_O_bonds": 0}, "structure_from_the_learned_potentials": {"cell_angstrom": [10.5, 10.5, 28.0], "elements": "O Si Si O O Si Si O O Si O O Si O O O O O Si O O O O O O O O O Si O O Si O O O Si Si O O O Si O O O Si O O Si O O Si Si Si O Si O O O O Si O O Si Si Si O Si Si O O O O O O Hf O Hf Hf O O O O Hf Hf O Hf O O O O O O Hf Hf O O Hf Hf O O Hf O O Hf Hf O O O O Hf Hf O O Hf O O Hf O O O O O Hf O O Hf O Hf O Hf O O O O Hf O O O Hf O O O O Hf O O Gd O O O Gd Gd O Gd", "tags": "0111010000010110100011110101010100000000111101111010001110010101110110011122112221212211122212112211221222211112112111221212121112222212112211211111111111", "positions_angstrom": [[0.079, 10.281, 7.684], [7.866, 1.939, 14.127], [7.189, 5.715, 10.845], [1.075, 3.631, 9.822], [1.404, 2.57, 7.481], [6.737, 3.153, 9.121], [5.028, 10.358, 7.049], [2.867, 2.865, 5.37], [10.083, 4.404, 7.704], [9.795, 4.608, 6.093], [2.537, 8.238, 8.453], [6.385, 1.998, 10.033], [1.362, 2.436, 5.859], [2.035, 8.887, 12.138], [4.43, 0.32, 10.935], [9.0, 10.304, 5.525], [7.615, 7.049, 10.035], [5.268, 10.115, 8.628], [1.043, 3.939, 8.28], [8.203, 4.44, 5.742], [8.646, 9.233, 9.308], [5.726, 6.041, 11.501], [0.242, 2.496, 11.971], [0.53, 9.015, 9.954], [4.459, 1.349, 6.745], [8.636, 8.402, 12.026], [0.972, 0.906, 5.469], [4.498, 8.138, 10.32], [0.024, 10.211, 6.047], [1.303, 4.742, 12.167], [4.045, 9.175, 6.516], [3.148, 1.059, 11.515], [6.815, 3.069, 7.525], [0.403, 8.743, 5.526], [2.076, 5.134, 7.886], [9.358, 0.05, 8.737], [3.682, 5.298, 8.108], [0.218, 3.483, 5.332], [10.279, 6.094, 5.643], [7.656, 1.917, 5.406], [4.353, 6.607, 10.865], [1.871, 0.56, 10.646], [8.441, 1.585, 12.614], [3.091, 0.666, 13.078], [0.621, 7.326, 6.266], [3.998, 5.528, 9.668], [8.297, 0.586, 15.041], [5.187, 9.628, 10.166], [6.617, 9.455, 10.854], [2.228, 7.192, 6.055], [1.084, 9.778, 11.24], [4.264, 2.882, 6.217], [7.805, 0.562, 6.271], [8.265, 0.832, 7.816], [9.692, 1.325, 11.622], [2.948, 2.694, 11.478], [7.047, 4.629, 9.612], [6.435, 10.212, 6.266], [4.238, 3.925, 7.474], [1.557, 6.357, 11.878], [4.31, 6.599, 7.354], [1.212, 6.615, 10.276], [3.308, 7.849, 7.064], [1.457, 3.366, 11.354], [1.127, 7.763, 9.131], [9.563, 1.104, 10.01], [7.058, 3.302, 5.954], [7.934, 8.537, 10.602], [3.179, 6.517, 11.976], [5.545, 3.432, 5.337], [0.199, 7.421, 7.85], [10.357, 10.411, 12.147], [10.056, 7.237, 18.813], [6.296, 2.104, 14.165], [4.27, 3.767, 21.142], [0.388, 3.77, 22.616], [6.046, 8.955, 18.523], [3.526, 7.336, 16.844], [5.686, 5.522, 20.659], [3.156, 5.517, 20.854], [2.83, 0.266, 22.665], [8.207, 5.237, 11.974], [6.934, 2.016, 22.242], [0.56, 5.354, 18.452], [8.407, 5.517, 20.854], [6.935, 9.015, 22.242], [9.81, 1.934, 16.93], [3.06, 0.19, 15.499], [0.498, 6.898, 12.966], [8.079, 7.265, 22.666], [5.639, 3.77, 22.614], [5.683, 2.02, 20.657], [2.381, 9.335, 14.098], [1.685, 9.014, 22.244], [4.546, 0.22, 19.069], [9.618, 3.769, 18.95], [1.685, 5.516, 22.245], [4.272, 7.267, 21.143], [0.614, 9.461, 14.679], [1.66, 3.558, 18.364], [1.685, 2.016, 22.242], [0.389, 0.27, 22.616], [8.602, 3.357, 14.75], [9.522, 3.767, 21.142], [9.521, 7.268, 21.142], [0.388, 7.271, 22.618], [0.434, 2.021, 20.659], [1.66, 0.512, 18.431], [9.671, 0.272, 19.003], [8.575, 7.256, 17.036], [5.92, 5.699, 18.535], [3.157, 9.016, 20.854], [4.61, 7.286, 18.999], [8.67, 3.708, 16.774], [8.08, 0.266, 22.665], [9.992, 5.339, 16.762], [8.424, 0.255, 17.107], [4.952, 3.819, 18.918], [2.83, 7.264, 22.667], [3.156, 2.018, 20.853], [7.247, 2.376, 17.299], [8.406, 9.017, 20.854], [3.32, 0.002, 17.402], [2.831, 3.766, 22.668], [2.185, 5.973, 17.548], [9.52, 0.268, 21.141], [2.215, 8.693, 17.705], [5.739, 1.909, 18.52], [8.721, 7.129, 15.027], [4.27, 0.268, 21.141], [5.638, 0.271, 22.615], [0.436, 5.521, 20.66], [8.407, 2.018, 20.852], [5.638, 7.27, 22.618], [0.496, 9.163, 18.531], [0.435, 9.02, 20.658], [7.487, 5.295, 17.273], [4.81, 5.758, 16.878], [6.935, 5.516, 22.244], [5.685, 9.02, 20.659], [7.22, 7.302, 18.731], [7.024, 0.252, 18.609], [8.081, 3.766, 22.667], [0.394, 2.053, 18.579], [7.359, 8.946, 16.848], [4.712, 9.039, 17.034], [3.387, 4.033, 17.048], [3.144, 7.745, 15.006], [4.348, 1.858, 17.069], [3.19, 3.589, 15.09], [9.443, 5.538, 13.603], [4.203, 1.896, 14.585], [9.767, 9.12, 16.99], [9.211, 9.109, 13.944]]}, "structure_after_r2SCAN": {"cell_angstrom": [10.5, 10.5, 28.0], "elements": "O Si Si O O Si Si O O Si O O Si O O O O O Si O O O O O O O O O Si O O Si O O O Si Si O O O Si O O O Si O O Si O O Si Si Si O Si O O O O Si O O Si Si Si O Si Si O O O O O O Hf O Hf Hf O O O O Hf Hf O Hf O O O O O O Hf Hf O O Hf Hf O O Hf O O Hf Hf O O O O Hf Hf O O Hf O O Hf O O O O O Hf O O Hf O Hf O Hf O O O O Hf O O O Hf O O O O Hf O O Gd O O O Gd Gd O Gd", "tags": "0111010000010110100011110101010100000000111101111010001110010101110110011122112221212211122212112211221222211112112111221212121112222212112211211111111111", "positions_angstrom": [[0.079, 10.281, 7.684], [8.303, 1.873, 14.17], [7.337, 5.675, 10.855], [1.075, 3.674, 9.831], [1.404, 2.57, 7.481], [6.81, 3.142, 9.123], [5.028, 10.358, 7.049], [2.867, 2.865, 5.37], [10.083, 4.404, 7.704], [9.795, 4.608, 6.093], [2.537, 8.238, 8.453], [6.409, 2.009, 10.047], [1.362, 2.436, 5.859], [2.302, 8.869, 12.017], [4.55, 0.303, 10.95], [9.0, 10.304, 5.525], [7.777, 7.013, 10.071], [5.268, 10.115, 8.628], [1.043, 3.939, 8.28], [8.203, 4.44, 5.742], [8.681, 9.212, 9.276], [5.845, 5.988, 11.45], [0.408, 2.47, 11.978], [0.575, 8.99, 9.975], [4.459, 1.349, 6.745], [8.782, 8.486, 12.0], [0.972, 0.906, 5.469], [4.574, 8.1, 10.306], [0.024, 10.211, 6.047], [1.346, 4.778, 12.174], [4.045, 9.175, 6.516], [3.253, 1.11, 11.397], [6.815, 3.069, 7.525], [0.403, 8.743, 5.526], [2.076, 5.134, 7.886], [9.358, 0.05, 8.737], [3.682, 5.298, 8.108], [0.218, 3.483, 5.332], [10.279, 6.094, 5.643], [7.656, 1.917, 5.406], [4.466, 6.563, 10.837], [2.018, 0.55, 10.51], [8.651, 1.54, 12.597], [3.162, 0.734, 12.966], [0.621, 7.326, 6.266], [4.051, 5.492, 9.66], [8.812, 0.527, 15.017], [5.26, 9.594, 10.15], [6.685, 9.398, 10.832], [2.228, 7.192, 6.055], [1.29, 9.76, 11.174], [4.264, 2.882, 6.217], [7.805, 0.562, 6.271], [8.265, 0.832, 7.816], [9.887, 1.267, 11.612], [3.049, 2.747, 11.359], [7.234, 4.588, 9.624], [6.435, 10.212, 6.266], [4.238, 3.925, 7.474], [1.683, 6.404, 11.85], [4.31, 6.599, 7.354], [1.295, 6.602, 10.262], [3.308, 7.849, 7.064], [1.546, 3.404, 11.328], [1.139, 7.75, 9.119], [9.647, 1.07, 10.017], [7.058, 3.302, 5.954], [8.032, 8.526, 10.6], [3.306, 6.449, 11.968], [5.545, 3.432, 5.337], [0.199, 7.421, 7.85], [10.624, 10.396, 12.142], [10.747, 7.17, 18.72], [6.754, 2.127, 14.31], [5.005, 3.703, 20.986], [1.124, 3.706, 22.461], [6.693, 8.886, 18.362], [4.144, 7.29, 16.636], [6.421, 5.458, 20.504], [3.891, 5.453, 20.698], [3.565, 0.202, 22.509], [8.342, 5.206, 12.009], [7.669, 1.952, 22.087], [1.238, 5.305, 18.317], [9.142, 5.453, 20.699], [7.67, 8.951, 22.087], [10.476, 1.864, 16.816], [3.75, 0.047, 15.294], [0.661, 6.995, 12.956], [8.814, 7.201, 22.511], [6.374, 3.706, 22.459], [6.418, 1.956, 20.501], [2.827, 9.305, 13.941], [2.42, 8.95, 22.088], [5.21, 0.128, 18.907], [10.304, 3.696, 18.823], [2.42, 5.452, 22.089], [5.007, 7.203, 20.988], [1.127, 9.508, 14.628], [2.326, 3.522, 18.276], [2.42, 1.952, 22.087], [1.124, 0.206, 22.46], [9.147, 3.252, 14.723], [10.257, 3.703, 20.987], [10.256, 7.204, 20.987], [1.123, 7.207, 22.463], [1.169, 1.957, 20.503], [2.318, 0.457, 18.148], [10.379, 0.216, 18.879], [9.214, 7.161, 16.973], [6.549, 5.635, 18.382], [3.892, 8.952, 20.699], [5.284, 7.228, 18.872], [9.343, 3.629, 16.739], [8.815, 0.202, 22.51], [10.63, 5.276, 16.674], [9.089, 0.176, 17.026], [5.634, 3.75, 18.786], [3.565, 7.2, 22.511], [3.891, 1.954, 20.698], [7.932, 2.322, 17.261], [9.142, 8.953, 20.699], [4.016, -0.074, 17.205], [3.566, 3.702, 22.512], [2.827, 5.933, 17.388], [10.256, 0.204, 20.986], [2.907, 8.63, 17.583], [6.384, 1.834, 18.372], [9.214, 6.952, 15.012], [5.005, 0.204, 20.986], [6.373, 0.207, 22.46], [1.171, 5.457, 20.504], [9.142, 1.954, 20.697], [6.373, 7.206, 22.462], [1.189, 9.104, 18.379], [1.17, 8.956, 20.503], [8.135, 5.188, 17.216], [5.455, 5.725, 16.718], [7.67, 5.452, 22.088], [6.42, 8.956, 20.504], [7.861, 7.224, 18.598], [7.674, 0.18, 18.479], [8.816, 3.702, 22.511], [1.092, 1.99, 18.428], [8.027, 8.875, 16.755], [5.374, 8.943, 16.857], [4.013, 3.965, 16.9], [3.62, 7.702, 14.846], [4.985, 1.778, 16.928], [3.554, 3.469, 14.979], [9.768, 5.325, 13.526], [4.627, 1.847, 14.312], [10.412, 9.019, 16.903], [9.71, 8.886, 13.886]]}, "run_times": ["melt and quench of 2 cells with the learned potential PET-MAD, 64 runs (154 atoms): 1,945 to 4,539 s each on 4 vCPUs (AMD EPYC, Intel Xeon).", "r²SCAN relaxation in VASP, 128 runs (154 atoms): 628 to 22,147 s each on 16 vCPUs (AMD EPYC, Intel Xeon).", "HSE06 single point in VASP, 4 runs (154 atoms): 990 to 1,889 s each on 16 vCPUs (AMD EPYC)."]}